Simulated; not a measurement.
{"material": "AlN with Sc on 16.7% of the cation sites, as a (0001) film at +2% biaxial strain", "wanted": "its permittivity, stiffness and piezoelectric constants", "series": ["AlN with n Sc on cation sites, in a cell of 48 formula units, as a film at +2% strain: the number n changes", "AlN with 8 Sc on cation sites, in a cell of 48 formula units, as a film: the strain changes", "AlN with 8 X on cation sites, in a cell of 48 formula units, as a film at +2% strain: the element X changes"], "method": "Plane-wave PAW DFT in our DFT code, at 0 K, in a neutral periodic cell of 48 formula units, Al40Sc8N48, with a smooth cutoff centred at 570 eV (510 in HSE06). Structures were searched with the learned potential PET-MAD, and relaxed on the forces of r²SCAN+rVV10. The cations are in one fixed quasi-random arrangement. The film is a bulk cell with no surfaces, whose plane is held at this strain from the same composition's stress-free wurtzite phase (positive is tensile). Its height is free. Values in r²SCAN, PBEsol and LDA are each relaxed again in that functional, on its own lattice. Gaps are between the last filled and the first empty level on four k-points that include Γ, after a search for lower electronic states, and HSE06's are on the r²SCAN+rVV10 structures. Optical permittivities and Born charges are by perturbation theory, on k-points that our DFT code refines. The ions' harmonic response, the stiffness and the Berry phases are by finite differences on the k-point (¼, ¼, ¼).", "definitions": "Permittivities are relative and at fixed strain, stiffnesses are at fixed field, and piezoelectric constants are the proper ones. All are those of one domain, with no part from moving walls, hopping defects or a change of phase. Axis 3 is c, from a cation to the anion that it bonds along c, and the tensors are averaged about it. d33f = e33/C33 and e31f = e31 − e33·C13/C33 are a clamped film's, kt² = e33²/(e33² + ε₀·ε33·C33), and the sound speed is the longitudinal one at open circuit. Stiffnesses are the slopes of the stress in the strained state, and C13 is that of σ3. The effective polar frequency is that at which one vibration with all the Born charges' strength would give the ions' part of the permittivity. The shifts are means along axis 3, for a field or a strain along it, and linearity is tested only there. Coordinations are Hoppe's effective ones.", "known_errors": ["Mean errors of r²SCAN+rVV10 against measurements at room temperature, with marks that were set beforehand: undoped wurtzites' stiffness, 5% on 15 values (mark 10%); undoped wurtzites' piezoelectric constants, 17% on 6 values (mark 20%); undoped wurtzites' static permittivity, 8% on 5 values (mark 15%); AlScN's stiffness, 5% on 14 values (mark 10%) and 8% on 6 changes with doping (mark 50%); AlScN's piezoelectric constants e, 10% on 11 values (mark 20%) and 22% on 2 changes with doping (mark 50%); AlScN's piezoelectric constants d, 13% on 7 values (mark 30%); d33 in wurtzite alloys other than AlScN, 57% on 4 values (mark 30%), which misses; their gain in d33, 37% on 6 changes with doping (mark 50%); AlN alloys' coupling, 36% on 7 values (mark 30%) and 65% on 2 changes with doping (mark 50%), which misses; AlN alloys' sound speed, 6% on 5 values (mark 7%) and 20% on 3 changes with doping (mark 50%); AlN alloys' static permittivity, 19% on 8 values (mark 20%); wurtzites' optical permittivity, 12% on 11 values (mark 10%) and 37% on 5 changes with doping (mark 50%), which misses.", "For AlN and its alloys alone, the sizes were off by these amounts: static permittivity −35 to +15% (9 values); constants e −13 to +24% (14 values); constants d −22 to +28% (9 values); coupling −4 to +94% (7 values); stiffness −16 to +14% (19 values); optical permittivity −6 to −3% (3 values).", "Most alloys' measured values are films' or resonators', and laboratories differ by up to about half, so that error may not all be the method's. Strained films, GaN's piezoelectric constants and hosts other than AlN, GaN and ZnO weren't checked against measurements.", "Against denser k-meshes, in three alloys, the semilocal permittivities, stiffnesses and e33 moved by 0.2% at most, and the shears' e by under 2%.", "In 8 polar cells VASP, along our DFT code's patterns of shifts, differed on average by 12.6% in the ions' part of ε33, 1.2% in e33 and 0.3% in C33.", "In 12 nitride alloys, the standard deviation between two or three quasi-random arrangements was 0 to 8% in e33, 1 to 12% in d33f and 0 to 5% in ε33."], "phases": {"wurtzite": {"static_permittivity_33": {"r²SCAN+rVV10": 11.93, "r²SCAN": 11.92, "PBEsol": 12.88, "LDA": 12.64}, "static_permittivity_11": {"r²SCAN+rVV10": 8.93, "r²SCAN": 8.98, "PBEsol": 9.46, "LDA": 9.25}, "optical_permittivity_33": {"r²SCAN+rVV10": 4.85, "r²SCAN": 4.84, "PBEsol": 5.32, "LDA": 5.23}, "optical_permittivity_11": {"r²SCAN+rVV10": 4.64, "r²SCAN": 4.62, "PBEsol": 5.03, "LDA": 4.96}, "e33_C_per_m2": {"r²SCAN+rVV10": 2.57, "r²SCAN": 2.48, "PBEsol": 2.72, "LDA": 2.85}, "e31_C_per_m2": {"r²SCAN+rVV10": -0.61, "r²SCAN": -0.57, "PBEsol": -0.65, "LDA": -0.69}, "e15_C_per_m2": {"r²SCAN+rVV10": -0.15, "r²SCAN": -0.14, "PBEsol": -0.17, "LDA": -0.19}, "d33f_pm_per_V": {"r²SCAN+rVV10": 11.08, "r²SCAN": 10.6, "PBEsol": 13.27, "LDA": 13.48}, "e31f_C_per_m2": {"r²SCAN+rVV10": -1.95, "r²SCAN": -1.83, "PBEsol": -2.25, "LDA": -2.42}, "thickness_coupling_kt2_percent": {"r²SCAN+rVV10": 21.2, "r²SCAN": 20.0, "PBEsol": 24.1, "LDA": 25.5}, "C33_GPa": {"r²SCAN+rVV10": 232, "r²SCAN": 234, "PBEsol": 205, "LDA": 211}, "C11_GPa": {"r²SCAN+rVV10": 327, "r²SCAN": 325, "PBEsol": 307, "LDA": 323}, "C12_GPa": {"r²SCAN+rVV10": 127, "r²SCAN": 123, "PBEsol": 125, "LDA": 134}, "C13_GPa": {"r²SCAN+rVV10": 121, "r²SCAN": 118, "PBEsol": 120, "LDA": 128}, "C44_GPa": {"r²SCAN+rVV10": 122, "r²SCAN": 121, "PBEsol": 113, "LDA": 118}, "sound_speed_along_c_km_per_s": {"r²SCAN+rVV10": 9.48, "r²SCAN": 9.48, "PBEsol": 9.11, "LDA": 9.21}, "gap_eV": {"r²SCAN+rVV10": 3.84, "r²SCAN": 3.88, "PBEsol": 3.34, "LDA": 3.3, "HSE06": 4.76}, "lattice_constants_A": {"r²SCAN+rVV10": [3.244, 4.902], "r²SCAN": [3.247, 4.916], "PBEsol": [3.251, 4.894], "LDA": [3.226, 4.847]}, "what_explains_them_in_r²SCAN+rVV10": {"c_over_a": 1.511, "mean_u": 0.3958, "least_and_most_buckling_of_a_column_A": [0.27, 0.57], "volume_per_cation_site_A3": 22.33, "density_g_per_cm3": 3.27, "by_element": {"Al": {"coordination": 4.0, "bond_A": 1.914, "bader_charge_e": 2.49, "born_charge_11_33_e": [2.59, 2.76], "shift_against_N_pm_per_MV_per_cm": 0.26, "shift_against_N_pm_per_percent_of_strain": 1.19}, "Sc": {"coordination": 4.0, "bond_A": 2.086, "bader_charge_e": 1.9, "born_charge_11_33_e": [2.94, 3.31], "shift_against_N_pm_per_MV_per_cm": 0.47, "shift_against_N_pm_per_percent_of_strain": 2.48}, "N": {"coordination": 3.9, "bond_A": 1.932, "bader_charge_e": -2.4, "born_charge_11_33_e": [-2.65, -2.85]}}, "mean_stress_in_the_plane_GPa": 7.1, "effective_polar_frequency_11_33_per_cm": [617, 517], "ions'_part_of_the_permittivity_33": {"linear": 7.08, "between fields of ±1 MV/cm": 7.07}, "with_the_ions_clamped": {"e33_C_per_m2": -0.36, "C33_GPa": 381}, "ions'_part_of_e33_C_per_m2": {"linear": 2.93, "between strains of ±0.5%": 2.93}}}}, "changes": {"from": "AlN with Sc on 16.7% of the cation sites, as a (0001) film at 0% biaxial strain", "the wurtzite phase's static permittivity along c": {"r²SCAN+rVV10": 1.01, "r²SCAN": 0.98, "PBEsol": 1.22, "LDA": 1.22, "methods_agree_on_the_sign": "yes"}, "the wurtzite phase's e33, in C/m²": {"r²SCAN+rVV10": 0.58, "r²SCAN": 0.55, "PBEsol": 0.64, "LDA": 0.67, "methods_agree_on_the_sign": "yes"}, "the wurtzite phase's d33 with its plane clamped, in pm/V": {"r²SCAN+rVV10": 4.11, "r²SCAN": 3.88, "PBEsol": 5.27, "LDA": 5.36, "methods_agree_on_the_sign": "yes"}, "the wurtzite phase's thickness coupling kt², in %": {"r²SCAN+rVV10": 8.7, "r²SCAN": 8.2, "PBEsol": 10.2, "LDA": 10.6, "methods_agree_on_the_sign": "yes"}, "the wurtzite phase's C33, in GPa": {"r²SCAN+rVV10": -53, "r²SCAN": -53, "PBEsol": -55, "LDA": -58, "methods_agree_on_the_sign": "yes"}}, "r²SCAN+rVV10_structure_of_the_wurtzite_phase": {"cell_A": [[9.731, 0.0, 0.0], [0.0, 11.236, 0.0], [0.0, 0.0, 9.804]], "fractional_positions": {"Al": "0.0021 0.0008 0.0016; 0.1643 0.2479 0.0001; 0.9990 0.1633 0.2519; 0.1611 0.4104 0.2502; 0.9951 0.0006 0.5025; 0.1604 0.2498 0.5023; 0.9983 0.1666 0.7510; 0.1621 0.4122 0.7528; 0.0060 0.5030 0.9989; 0.1608 0.7537 0.0013; 0.0029 0.6711 0.2527; 0.1586 0.9203 0.2501; 0.9958 0.4989 0.5048; 0.1578 0.7550 0.5027; 0.9972 0.6673 0.7507; 0.1615 0.9209 0.7534; 0.3296 0.9998 0.0048; 0.4995 0.2507 0.0033; 0.3305 0.1715 0.2489; 0.5039 0.4060 0.2546; 0.5038 0.2444 0.4997; 0.3309 0.1620 0.7531; 0.3316 0.4929 0.0092; 0.4978 0.7528 0.9987; 0.5047 0.9228 0.2530; 0.5082 0.7533 0.5049; 0.4984 0.9188 0.7500; 0.8345 0.2491 0.9993; 0.6689 0.1619 0.2535; 0.6730 0.9988 0.5055; 0.8339 0.2501 0.5033; 0.6685 0.1670 0.7492; 0.8380 0.4179 0.7554; 0.6634 0.4984 0.9977; 0.8422 0.7505 0.0008; 0.8372 0.9192 0.2532; 0.6754 0.5009 0.5061; 0.8346 0.7499 0.5033; 0.6744 0.6710 0.7545; 0.8399 0.9150 0.7500", "Sc": "0.3312 0.0008 0.4881; 0.5012 0.4112 0.7401; 0.3298 0.6717 0.2377; 0.3289 0.4964 0.4821; 0.3296 0.6690 0.7441; 0.6684 0.0001 0.9887; 0.8369 0.4144 0.2402; 0.6685 0.6699 0.2407", "N": "0.9987 0.0030 0.1950; 0.1614 0.2472 0.1936; 0.9972 0.1646 0.4472; 0.1453 0.4084 0.4420; 0.9987 0.0035 0.6960; 0.1645 0.2470 0.6979; 0.9991 0.1659 0.9445; 0.1668 0.4134 0.9478; 0.0156 0.5104 0.1907; 0.1533 0.7617 0.1928; 0.9985 0.6643 0.4479; 0.1487 0.9140 0.4420; 0.0009 0.5000 0.7002; 0.1503 0.7599 0.6962; 0.0021 0.6657 0.9434; 0.1660 0.9191 0.9483; 0.3314 0.0029 0.2058; 0.5024 0.2433 0.1978; 0.3305 0.1832 0.4413; 0.5188 0.4088 0.4533; 0.3293 0.9979 0.7008; 0.4985 0.2310 0.6917; 0.3326 0.1660 0.9494; 0.4960 0.4157 0.9528; 0.3338 0.4819 0.2106; 0.4999 0.7676 0.1893; 0.3327 0.6836 0.4588; 0.5164 0.9141 0.4468; 0.3190 0.4926 0.6926; 0.5149 0.7563 0.6989; 0.3299 0.6625 0.9675; 0.4848 0.9131 0.9424; 0.6700 0.9998 0.2014; 0.8336 0.2352 0.1925; 0.6705 0.1632 0.4490; 0.8342 0.4156 0.4537; 0.6711 0.9994 0.7055; 0.8337 0.2520 0.6982; 0.6662 0.1813 0.9411; 0.8370 0.4180 0.9541; 0.6536 0.4924 0.1893; 0.8481 0.7583 0.1935; 0.6695 0.6654 0.4540; 0.8341 0.9155 0.4492; 0.6818 0.5078 0.7013; 0.8361 0.7514 0.6972; 0.6690 0.6687 0.9533; 0.8494 0.9103 0.9418"}}, "run_times": ["one phase's search with PET-MAD, and its r²SCAN+rVV10 relaxations in our DFT code (96 atoms): 142 s on 4 vCPUs (AMD EPYC).", "one phase's search with PET-MAD, and its r²SCAN+rVV10 relaxations in our DFT code (96 atoms): 111 s on 8 vCPUs (AMD EPYC).", "one phase's r²SCAN+rVV10 relaxations in our DFT code as a clamped film, with starts and steps from PET-MAD (96 atoms): 150 s on 4 vCPUs (AMD EPYC).", "r²SCAN+rVV10 relaxations and responses to fields and strains, for 1 phase, in our DFT code (96 atoms): 1,174 s on 8 vCPUs (AMD EPYC).", "the phases relaxed again in r²SCAN, in our DFT code, with steps from PET-MAD (96 atoms): 64 s on 4 vCPUs (AMD EPYC).", "r²SCAN relaxations and responses to fields and strains, for 1 phase, in our DFT code (96 atoms): 574 s on 8 vCPUs (AMD EPYC).", "the phases relaxed again in PBEsol, in our DFT code, with steps from PET-MAD (96 atoms): 67 s on 4 vCPUs (AMD EPYC).", "PBEsol relaxations and responses to fields and strains, for 1 phase, in our DFT code (96 atoms): 527 s on 8 vCPUs (AMD EPYC).", "the phases relaxed again in LDA, in our DFT code, with steps from PET-MAD (96 atoms): 75 s on 4 vCPUs (AMD EPYC).", "LDA relaxations and responses to fields and strains, for 1 phase, in our DFT code (96 atoms): 437 s on 8 vCPUs (AMD EPYC).", "HSE06 single points in our DFT code, with a search for lower electronic states (96 atoms): 13 s on one H200."]}